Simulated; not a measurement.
{"formula": "WCrRuPt", "space_group": "Pmmm", "property": "altermagnetism and spin splitting", "method": {"name": "r²SCAN", "program": "dft", "known_error": "Its classing of a given order agreed with a second analysis for all 137 antiferromagnets in our tests, so it is as sure as the calculated order and structure."}, "notes": ["The values leave out spin–orbit coupling.", "The remaining notes are on the crystal's structure and ground state.", "r²SCAN puts the magnetic metals Cr, Fe and Co too low in energy beside many of their compounds, so one that has been made can seem unstable, most of all where that element is among its competing phases.", "r²SCAN can give a metal moments that are too large, or that the real one lacks, and can choose the wrong order."], "structure": {"cell": {"a": 3.771, "b": 3.799, "c": 3.959}, "sites": [["W", "1a", 0, 0, 0], ["Cr", "1d", 0.5, 0, 0.5], ["Ru", "1f", 0.5, 0.5, 0], ["Pt", "1g", 0, 0.5, 0.5]], "relaxed_in": "r²SCAN", "starting_structure": "a calculated one from the Alexandria database"}, "values": {"is_altermagnet": false, "largest_spin_moment_within_a_sphere_μB": 2.07}, "ground_state": {"method": "r²SCAN", "program": "dft", "energy_above_hull_meV_per_atom": 146, "magnetic_order": "antiferromagnetic"}, "notes_on_the_results": {"notes": ["In the calculated order, spins are opposed in all of the Cr–Cr pairs at 3.77 Å and in all at 3.80 Å. The real crystal's pattern can be another.", "It isn't an altermagnet, since a translation takes one spin's atoms to the other's, which makes the two spins' bands the same at every k-point. None of the orders that were searched is one."]}}